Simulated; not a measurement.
{"formula": "Sr4CaMn2O6S2", "space_group": "P-4m2", "property": "magnetic ordering temperature, exchange couplings and magnons", "method": {"name": "r²SCAN linear response, with a classical Monte Carlo", "program": "The DFT code and UppASD 6.0.2"}, "notes": ["These values belong to the calculated collinear order, which may well not be the real one, and another order would have others.", "The spins are turned slightly, with all the electrons free to relax, and the energy is mapped on E = −Σ J e·e over pairs of unit vectors, so a positive J favours parallel spins.", "The Curie–Weiss temperature is much rougher than an ordering temperature, and can have the wrong sign where couplings compete.", "A coupling's neighbours are the number of such pairs that an atom of its first site has, on average.", "An element's sites are numbered as they come in the structure.", "The remaining notes are on the crystal's structure and ground state.", "Without a U, r²SCAN can turn an insulating oxide or halide with moments into a metal.", "r²SCAN can give a metal moments that are too large, or that the real one lacks, and can choose the wrong order."], "caution": "Some of these results are doubtful; see the notes after them.", "structure": {"cell": {"a": 3.86, "c": 16.893}, "sites": [["Sr", "2g", 0, 0.5, 0.2041], ["Sr", "2g", 0, 0.5, 0.4199], ["Ca", "1a", 0, 0, 0], ["Mn", "2g", 0, 0.5, 0.6821], ["O", "2e", 0, 0, 0.3015], ["O", "2f", 0.5, 0.5, 0.3017], ["O", "2g", 0, 0.5, 0.5652], ["S", "2g", 0, 0.5, 0.8882]], "relaxed_in": "r²SCAN", "starting_structure": "a calculated one from the Materials Project"}, "values": {"curie_temperature_K": 76, "mean_field_temperature_K": 141, "curie_weiss_temperature_K": 141, "model_keeps_the_order": true, "magnon_bandwidth_meV": 38, "spin_wave_stiffness_meV_Å2": 16, "exchange_stiffness_pJ_per_m": 0.2, "mean_spins_with_what_they_induce_μB": {"Mn": 4.0}, "chief_couplings": [{"pair": "Mn–Mn", "distance_Å": 3.86, "neighbours": 4, "J_meV": 8.8}, {"pair": "Mn–Mn", "distance_Å": 5.46, "neighbours": 4, "J_meV": -0.9}, {"pair": "Mn–Mn", "distance_Å": 6.73, "neighbours": 4, "J_meV": 1.0}]}, "ground_state": {"method": "r²SCAN", "program": "dft", "energy_above_hull_meV_per_atom": 93, "magnetic_order": "ferromagnetic", "kind_of_order_is_decided_in_this_method": false}, "notes_on_the_results": {"notes": ["An oxide or a halide without a gap is often a false metal, whose couplings can be far from the real crystal's.", "In this calculation it is a metal. The moment on O3 (0.15 μB) counts as induced, and not as a spin. Induced moments are by Hirshfeld's partitioning.", "All of one atom's couplings add up to: Mn +36.3 meV. The model fades them out between 12 and 24 Å, and each sum is of the faded ones, though the chief couplings are given whole.", "In the model this order is stable against every small turn, so no spiral, canting or other order lies lower.", "In one direction its order has next to no stiffness, since its layers or chains are hardly coupled or since couplings cancel, and a lone layer or chain of such spins never quite orders. So the Monte Carlo's figure is only an estimate: the temperature at which the order spreads across the finite sample that was simulated, or across one of its layers. Whether and where the real crystal orders would depend on its anisotropy and on quantum fluctuations, which are left out.", "The magnons are from linear spin-wave theory without anisotropy. Their stiffness is the geometric mean of three principal values that run from 1.2 to 57 meV Å². The higher magnons would be broadened by the electrons' spin flips.", "The response is on a k-mesh of 507 points, with a smearing of 0.1 eV.", "A metal's distant couplings converge slowly. In our test on 142 metals of up to 16 atoms, by the force theorem, a k-mesh 1.5 times as fine, with the couplings faded out by 36 Å, changed the mean-field temperature by a median 1%. It changed those stiffnesses and magnon speeds that we would give as values by a median 3%, and one in ten by over 14%, and it reversed the order's stability against small turns in 9 of the metals.", "The remaining notes are on the crystal's structure and ground state.", "The magnetic order is undecided, since the lowest states are too close to rank with confidence.", "The ground state's Fermi level lies about 0.8 eV above a gap of about 0.4 eV, with 2 electrons between them for every 15 atoms."]}, "run_times": {"this_property": ["r²SCAN single point (15 atoms, 64 k-points, spin-polarised, light settings): 18 s on 4 vCPUs (AMD EPYC).", "r²SCAN single point with exchange couplings (15 atoms, 507 k-points, spin-polarised): 5.4 min on 16 vCPUs (Intel Xeon).", "UppASD, classical Heisenberg Monte Carlo temperature scan with the model's ground state and spin waves (2 spins and 462 couplings per cell, supercells of some thousands of spins): 3.5 min on 2 vCPUs (AMD EPYC).", "Together these used 95 vCPU-minutes."]}}